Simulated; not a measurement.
{"formula": "Cs4SnGe3Cl12", "space_group": "Im-3m", "property": "orbital make-up of the electronic states", "method": {"name": "r²SCAN+rVV10, with Löwdin's projections of the states", "program": "our DFT code", "known_error": "In our tests on 61 crystals, our DFT code and VASP agreed within 0.05 eV on a centre and 1 point on a share nine times in ten, but another choice of orbitals often changes a share by 10 to 60% of itself, and typically moves a centre by 0.1 eV, or by 0.3 for an early metal's d and 0.7 for a metal's p."}, "notes": ["Our DFT code projects the states on free atoms' orbitals, made orthogonal by Löwdin's method, and our own script averages over energy, so counts and shares are approximate.", "A shell's centre is the mean energy of the middle 80% of its filled states, over all its element's atoms, and its marks are the means around their 10% and 90% points. Its count includes its share of the bonds, so a formally empty shell has one too.", "Energies are from the valence-band top, and states are counted down to −17 eV. A shell may have gaps between its marks, so its centre is a mean and needn't be a level. Weight in a distant band can pull a mark far out, and the centre too.", "The shares of the highest filled and the lowest empty state are means over any states that are degenerate with them. Those within 0.3 eV can differ, since a flatter band nearby can outweigh that state.", "The rest of the states lies in shells that aren't named, such as most elements' outer s, or in no orbital, as between the atoms. Most metals' empty p shells aren't projected on, so their neighbours' counts and shares take in part of that weight.", "The empty d shell of Cs isn't projected on, so the other atoms' shares take in part of that weight.", "These states are calculated without spin–orbit coupling, which would split Cs 5p and Sn 5p.", "The remaining notes are on the crystal's structure and ground state.", "With spin–orbit coupling a gap in r²SCAN+rVV10 is usually too narrow, so it needn't be nearer the real one than the gap without."], "caution": "Some of these results are doubtful; see the notes after them.", "structure": {"cell": {"a": 10.613}, "sites": [["Cs", "8c", 0.25, 0.25, 0.25], ["Sn", "2a", 0, 0, 0], ["Ge", "6b", 0, 0.5, 0.5], ["Cl", "12d", 0.25, 0, 0.5], ["Cl", "12e", 0.2571, 0, 0]], "relaxed_in": "r²SCAN+rVV10", "starting_structure": "a calculated one from the Alexandria database"}, "values": {"filled_shells": {"Cs 5p": {"electrons_per_atom": 6.0, "centre_eV": -9.01, "lower_mark_eV": -9.1, "upper_mark_eV": -8.9}, "Sn 5s": {"electrons_per_atom": 1.8, "centre_eV": -5.95, "lower_mark_eV": -9.4, "upper_mark_eV": -1.4}, "Sn 5p": {"electrons_per_atom": 1.4, "centre_eV": null, "lower_mark_eV": null, "upper_mark_eV": -3.0}, "Ge 4s": {"electrons_per_atom": 1.9, "centre_eV": -7.48, "lower_mark_eV": -10.8, "upper_mark_eV": -2.0}, "Ge 4p": {"electrons_per_atom": 1.6, "centre_eV": null, "lower_mark_eV": null, "upper_mark_eV": -3.0}, "Cl 3p": {"electrons_per_atom": 5.5, "centre_eV": -4.25, "lower_mark_eV": -6.4, "upper_mark_eV": -3.3}}, "shares_within_0.3_eV_of_the_valence_band_top_percent": {"Cl 3p": 49, "Ge 4s": 23, "Sn 5s": 15, "Ge 4p": 7, "Sn 5p": 2, "the rest": 3}, "shares_within_0.3_eV_of_the_conduction_band_bottom_percent": {"Ge 4p": 68, "Sn 5p": 14, "Cl 3p": 3, "the rest": 14}, "shares_of_the_highest_filled_state_percent": {"Cl 3p": 56, "Ge 4s": 26, "Sn 5s": 17}, "shares_of_the_lowest_empty_state_percent": {"Ge 4p": 69, "Sn 5p": 16, "the rest": 14}}, "ground_state": {"method": "r²SCAN+rVV10", "program": "our DFT code", "energy_above_hull_meV_per_atom": 41, "magnetic_order": "none"}, "notes_on_the_results": {"notes": ["Part of Sn 5p lies far down, among the s bands, which pull its lower mark down to −16.8 eV, and can pull its centre too, which comes out at −7.34 eV, so neither is given as a value.", "Part of Ge 4p lies far down, among the s bands, which pull its lower mark down to −16.6 eV, and can pull its centre too, which comes out at −7.06 eV, so neither is given as a value.", "The highest energy at which Cs 5p holds most of the states is −8.94 eV, with no empty range between that and the next filled states.", "At the valence-band top the band is so light that few k-points lie near it, so the shares within 0.3 eV of it may be off by 10 points.", "The remaining notes are on the crystal's structure and ground state.", "At its size, the gap in r²SCAN+rVV10 is typically 20 to 40% too narrow, by our tests, and can be under half the real one."]}, "run_times": {"this_property": ["Our DFT code, r²SCAN+rVV10 single point with density of states (20 atoms, 4×4×4 k-mesh, 8×8×8 k-mesh for the density of states): 31 s on 16 vCPUs (Intel Xeon)."]}}